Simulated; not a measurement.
{"formula": "NiInGaO4", "space_group": "Imma", "property": "altermagnetism and spin splitting", "method": {"name": "r²SCAN+U (U = 2.4 eV on Ni)", "program": "dft", "known_error": "Its classing of a given order agreed with a second analysis for all 137 antiferromagnets in our tests, so it is as sure as the calculated order and structure."}, "notes": ["These values belong to the calculated collinear order, which may well not be the real one, and another order would have others.", "The remaining notes are on the crystal's structure and ground state.", "In our tests on oxides of divalent Mn or Ni, the gap in r²SCAN with a U was mostly too narrow, by up to 1.8 eV.", "r²SCAN+U can choose the wrong magnetic order, or give one to a crystal that really has none."], "values": {"is_altermagnet": false, "largest_spin_moment_within_a_sphere_μB": 1.7, "best_other_order_less_best_altermagnet_meV_per_magnetic_atom": -9.8}, "structure": {"cell": {"a": 5.998, "b": 6.157, "c": 8.508}, "sites": [["Ni", "4c", 0.25, 0.25, 0.25], ["In", "4a", 0, 0, 0], ["Ga", "4e", 0, 0.25, 0.6275], ["O", "8h", 0, 0.0074, 0.2524], ["O", "8i", 0.2499, 0.25, 0.4945]], "relaxed_in": "r²SCAN+U (U = 2.4 eV on Ni)", "starting_structure": "a calculated one from the Alexandria database"}, "ground_state": {"method": "r²SCAN+U", "program": "dft", "energy_above_hull_meV_per_atom": 43, "magnetic_order": "antiferromagnetic"}, "notes_on_the_results": {"notes": ["In the calculated order, spins are parallel out to 3.00 Å, and opposed in all of the Ni–Ni pairs at 5.25 Å and in none at 6.00 Å. The real crystal's pattern can be another.", "It isn't an altermagnet, since a translation takes one spin's atoms to the other's, which makes the two spins' bands the same at every k-point. Of the orders that were searched, the best altermagnet lies 9.8 meV per Ni higher. That compares the best order of each sort on the structure and k-points of the search's rougher runs, and so leaves out what each gains by relaxing."]}}